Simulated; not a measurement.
{"formula": "Hf2VAl3", "space_group": "R-3m", "property": "orbital make-up of the electronic states", "method": {"name": "r²SCAN, with Löwdin's projections of the states", "program": "our DFT code", "known_error": "In our tests on 61 crystals, our DFT code and VASP agreed within 0.05 eV on a centre and 1 point on a share nine times in ten, but another choice of orbitals often changes a share by 10 to 60% of itself, and typically moves a centre by 0.1 eV, or by 0.3 for an early metal's d and 0.7 for a metal's p."}, "notes": ["Our DFT code projects the states on free atoms' orbitals, made orthogonal by Löwdin's method, and our own script averages over energy, so counts and shares are approximate.", "A shell's centre is the mean energy of the middle 80% of its filled states, over all its element's atoms, and its marks are the means around their 10% and 90% points. Its count includes its share of the bonds, so a formally empty shell has one too.", "Energies are from the Fermi level, and states are counted down to −17 eV. A shell may have gaps between its marks, so its centre is a mean and needn't be a level. Weight in a distant band can pull a mark far out, and the centre too.", "Densities of states are of both spins, and are converged to about 5%, except beside narrow peaks and in dips. Those at the Fermi level are averaged over about 0.1 eV, so beside a steep edge they take in its tail.", "The rest of the states lies in shells that aren't named, such as most elements' outer s, or in no orbital, as between the atoms. Most metals' empty p shells aren't projected on, so their neighbours' counts and shares take in part of that weight.", "These states are calculated without spin–orbit coupling, which would split Hf 5d.", "The remaining notes are on the crystal's structure and ground state.", "r²SCAN can give a metal moments that are too large, or that the real one lacks, and can choose the wrong order."], "structure": {"cell": {"a": 5.273, "c": 12.962}, "sites": [["Hf", "6c", 0, 0, 0.3723], ["V", "3a", 0, 0, 0], ["Al", "9d", 0.5, 0, 0.5]], "relaxed_in": "r²SCAN", "starting_structure": "a calculated one, made by putting other elements into a structure from the Materials Project or the Crystallography Open Database and relaxing it with the learned potential PET-OMat"}, "values": {"filled_shells": {"Hf 5d": {"electrons_per_atom": 3.0, "centre_eV": -1.62, "lower_mark_eV": -4.7, "upper_mark_eV": -0.2}, "V 3d": {"electrons_per_atom": 3.9, "centre_eV": -1.36, "lower_mark_eV": -3.3, "upper_mark_eV": -0.4}, "Al 3p": {"electrons_per_atom": 2.4, "centre_eV": -3.15, "lower_mark_eV": -6.9, "upper_mark_eV": -0.9}}, "states_at_the_fermi_level_per_eV_per_atom": 0.26, "mean_states_per_eV_per_atom_in_ranges_from_the_fermi_level": {"−1.5 to 0 eV": 0.91, "−0.3 to 0 eV": 0.68, "0 to 0.3 eV": 0.1, "0 to 1.5 eV": 0.58}, "shares_at_the_fermi_level_percent": {"Hf 5d": 62, "V 3d": 15, "Al 3p": 13, "the rest": 10}, "states_at_the_fermi_level_per_eV_per_atom_of_its_element": {"Hf 5d": 0.48, "V 3d": 0.23, "Al 3p": 0.066}}, "ground_state": {"method": "r²SCAN", "program": "our DFT code", "energy_above_hull_meV_per_atom": 0, "magnetic_order": "antiferromagnetic"}, "notes_on_the_results": {"notes": ["Within 1.5 eV of the Fermi level the density of states, per eV and atom and averaged over about 0.1 eV, is highest (1.31) at −1.35 eV. It stays above half of that from −1.83 to −0.12 eV, which reaches beyond those 1.5 eV. Within 1.5 eV of the Fermi level it is lowest (0.087) at +0.20 eV."]}, "run_times": {"this_property": ["Our DFT code, r²SCAN single point with density of states (12 atoms, 8×8×8 k-mesh, 15×15×15 k-mesh for the density of states, spin-polarised): 47 s on 16 vCPUs (AMD EPYC)."]}}